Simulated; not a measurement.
{"formula": "BaRu6O12", "space_group": "P4/n", "property": "Mössbauer parameters", "of": {"nucleus": "99Ru"}, "method": {"name": "r²SCAN", "program": "dft", "known_error": "In our tests its isomer shifts missed 11 measured ones by 0.06 mm/s on average, of a range of 1.9."}, "notes": ["The parameters are for atoms at rest. Velocities are for the γ ray of 89.4 keV. The coupling is eQVzz, for the excited level's tabulated quadrupole moment Q of +231 mb (Stone, IAEA, INDC(NDS)-0833, 2021). A site's number counts its element's sites in the structure's order.", "The hyperfine field rests on the calculated magnetic order, leaves out its orbital and dipolar parts, which can be as large, and isn't given as a value. In our tests on two oxides, with parallel spins, it was 0.9 and 2.9 times the measured one.", "The isomer shift is against Ru metal, from the density at the nucleus by a straight line that is fitted to the measured shifts of 11 sites. Four of those are complex ions, which we calculated in salts of our own choice. We haven't compared this nucleus's calculated couplings with measured ones.", "The gradients are those of the magnetic state, whose order, uneven filling of the orbitals or slight distortion can give a site a gradient or an asymmetry that the structure's symmetry forbids.", "The gradient at Ru depends on how its open d shell is filled, which spin–orbit coupling, left out here, can change. In our tests on four salts of Fe with nearly degenerate d orbitals, the splittings were mostly 1.6 to 3 times too large.", "Where the asymmetry is near 1, the signs and Vzz's axis say little.", "The remaining notes are on the crystal's structure and ground state.", "Without a U, r²SCAN can turn an insulating oxide or halide with moments into a metal.", "r²SCAN can give a metal moments that are too large, or that the real one lacks, and can choose the wrong order."], "caution": "The crystal's structure or ground state is in some doubt; see the notes after the results.", "structure": {"origin_choice": 2, "cell": {"a": 9.883, "c": 9.452}, "sites": [["Ba", "2c", 0.25, 0.25, 0.1254], ["Ba", "2c", 0.25, 0.25, 0.7055], ["Ru", "8g", 0.0816, 0.6008, 0.9171], ["Ru", "8g", 0.08, 0.6053, 0.5829], ["Ru", "8g", 0.0817, 0.6037, 0.2502], ["O", "8g", 0.0515, 0.4006, 0.2487], ["O", "8g", 0.0517, 0.4008, 0.5843], ["O", "8g", 0.0543, 0.3965, 0.9168], ["O", "8g", 0.0892, 0.7947, 0.9163], ["O", "8g", 0.0906, 0.7969, 0.2503], ["O", "8g", 0.0927, 0.7975, 0.5832]], "relaxed_in": "r²SCAN", "starting_structure": "a calculated one from the Materials Project"}, "values": {"sites": {"Ru1": {"isomer_shift_mm_per_s": -0.36, "quadrupole_coupling_mm_per_s": 0.74, "Vzz_1e21_V_per_m2": 9.57, "asymmetry": 0.85, "Vzz_axis": "at right angles to c (towards a neighbouring O)", "contact_hyperfine_field_T": null}, "Ru2": {"isomer_shift_mm_per_s": -0.37, "quadrupole_coupling_mm_per_s": -0.74, "Vzz_1e21_V_per_m2": -9.49, "asymmetry": 0.91, "Vzz_axis": "along c", "contact_hyperfine_field_T": null}, "Ru3": {"isomer_shift_mm_per_s": -0.36, "quadrupole_coupling_mm_per_s": 0.71, "Vzz_1e21_V_per_m2": 9.19, "asymmetry": 0.93, "Vzz_axis": "at right angles to c (towards a neighbouring O)", "contact_hyperfine_field_T": null}}, "mean_isomer_shift_mm_per_s": -0.36}, "ground_state": {"method": "r²SCAN", "program": "dft", "energy_above_hull_meV_per_atom": 13, "magnetic_order": "antiferromagnetic"}, "notes_on_the_results": {"notes": ["At Ru1 the calculation gives a contact hyperfine field of size 19.9 T.", "At Ru2 the calculation gives a contact hyperfine field of size 17.7 T.", "At Ru3 the calculation gives a contact hyperfine field of size 19.5 T.", "By Löwdin's projections, Ru1's d orbitals hold 6.35 electrons, and dxy + dx²−y² − (dxz + dyz)/2 − dz² is +0.39, with z along the axis of Vzz; Ru2's d orbitals hold 6.35 electrons, and dxy + dx²−y² − (dxz + dyz)/2 − dz² is −0.15, with z along the axis of Vzz; Ru3's d orbitals hold 6.36 electrons, and dxy + dx²−y² − (dxz + dyz)/2 − dz² is +0.39, with z along the axis of Vzz. These counts move charge from anions to cations, so they compare only between sites with like neighbours, and to about 0.03 electron. A positive imbalance makes Vzz more positive, but uneven p orbitals, which aren't counted, often outweigh it.", "The remaining notes are on the crystal's structure and ground state.", "The ground state leaves out spin–orbit coupling, which is strong on Ru, and can change or remove the moments, and with them the order and any gap."]}, "run_times": {"this_property": ["r²SCAN single point with electric field gradients, 2 runs (76 atoms, spin-polarised): 6.7 min (54 k-points) and 23 min (108 k-points) on 16 vCPUs (AMD EPYC).", "r²SCAN single point (76 atoms, 96 k-points, spin-polarised): 23 min on 16 vCPUs (AMD EPYC).", "Together these used 14 vCPU-hours."]}}